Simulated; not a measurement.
{"formula": "Tl2InTaCl8", "space_group": "P2/m", "property": "relaxed structure and formation energy", "method": {"name": "r²SCAN+rVV10", "program": "our DFT code"}, "notes": ["The values with spin–orbit coupling rest on a further run, with no atom moved. All the others leave it out. In our tests on six compounds, our DFT code and VASP differed by 0.01 eV per atom on average in the coupling's effect on the formation energy.", "The hull is built from a list of measured and predicted phases of these elements, in the same method. Most of those were relaxed by a learned potential and then loosely by DFT, which in a few left the potential's cell as it was.", "In our tests the cohesive energies of 22 transition metals missed by 0.4 eV per atom on average, and a compound carries its elements' errors in proportion.", "Without spin–orbit coupling, which lowers free atoms of Tl, Pb, Bi and Po, the cohesive energy is too high.", "A label such as Cl1 counts that element's sites, in the structure's order.", "The formation energy is relative to hcp Tl, fcc In, bcc Ta and Cl₂ molecules.", "Our list of phases has no other structure of this formula, so none was compared."], "caution": "Some of these results are doubtful; see the notes after them.", "values": {"formation_energy_eV_per_atom": -1.348, "energy_above_hull_meV_per_atom": 111, "cohesive_energy_eV_per_atom": 3.53, "band_gap_eV": 0.91, "gap_is_direct": true, "least_direct_gap_eV": 0.91, "density_g_per_cm3": 4.35, "volume_Å3_per_atom": 31.45, "magnetic_order": "none", "formation_energy_with_spin_orbit_eV_per_atom": -1.318, "band_gap_with_spin_orbit_eV": 0.87, "least_direct_gap_with_spin_orbit_eV": 0.87, "dimensions_of_bonding": 3, "is_polar": false, "nearest_neighbours_Å": {"Ta–Cl": 2.35, "Tl–Cl": 2.91, "In–Cl": 2.97}, "neighbours": {"Tl": "6 Cl (2 at 2.91, 2 at 3.24 and 2 at 3.44 Å)", "In": "6 Cl (2 at 2.97 and 4 at 3.06 Å)", "Ta": "6 Cl (2 at 2.35 and 4 at 2.36 Å) [TaCl₆ octahedron]", "Cl1": "2 Tl at 2.91 Å and 1 In at 2.97 Å", "Cl2": "1 Ta at 2.35 Å and 2 Tl at 3.44 Å", "Cl3": "1 Ta at 2.36 Å, 1 In at 3.06 Å and 1 Tl at 3.24 Å"}, "lowest_mixture_of_other_formulas": [{"formula": "Tl3InCl6", "space_group": "P4_2/m", "share_of_atoms": 0.5, "formation_energy_eV_per_atom": -1.358, "structure_is_by_analogy": true}, {"formula": "InTa6Cl18", "space_group": "R-3", "share_of_atoms": 0.278, "formation_energy_eV_per_atom": -1.575, "structure_is_by_analogy": true}, {"formula": "TlTaCl6", "space_group": "C2/c", "share_of_atoms": 0.133, "formation_energy_eV_per_atom": -1.597, "structure_is_from": "the Materials Project"}, {"formula": "InCl3", "space_group": "C2/m", "share_of_atoms": 0.089, "formation_energy_eV_per_atom": -1.461, "structure_is_by_analogy": true}], "energy_above_that_mixture_meV_per_atom": 111}, "structure": {"cell": {"a": 5.784, "b": 8.556, "c": 7.647, "beta": 85.68}, "sites": [["Tl", "2i", 0, 0.2481, 0], ["In", "1g", 0.5, 0, 0.5], ["Ta", "1h", 0.5, 0.5, 0.5], ["Cl", "2m", 0.2036, 0, 0.1986], ["Cl", "2n", 0.3271, 0.5, 0.2312], ["Cl", "4o", 0.2427, 0.302, 0.6082]], "relaxed_in": "r²SCAN+rVV10", "before_relaxation": {"source": "a calculated one from the Alexandria database", "space_group": "P2/m", "cell": {"a": 6.795, "b": 8.976, "c": 7.25, "beta": 91.13}, "sites": [["Tl", "2i", 0, 0.2416, 0], ["In", "1g", 0.5, 0, 0.5], ["Ta", "1h", 0.5, 0.5, 0.5], ["Cl", "2m", 0.2183, 0, 0.1777], ["Cl", "2n", 0.3361, 0.5, 0.2101], ["Cl", "4o", 0.2829, 0.3109, 0.6052]]}}, "notes_on_the_results": {"notes": ["DFT reaches this structure both by itself and after a learned potential has taken the relaxation's first steps. No distortion of lower symmetry was looked for, except any that an order of spins or orbitals brings, so the crystal may be unstable against one.", "Through its 6 Cl, Tl shares edges with 2 Tl, and corners with 4 In and 4 Ta. Through its 6 Cl, In shares edges with 2 Ta, and corners with 8 Tl. Through its 6 Cl, Ta shares edges with 2 In, and corners with 8 Tl.", "The crystal's strongest bonds, judged by their lengths, formed layers before its relaxation, and now form a three-dimensional network. A bond that joins them, Tl–Cl, has shortened from 3.53 to 3.24 Å.", "No moments survive from a start with parallel spins.", "The band gap is direct, at the zone-boundary point k = (0.5, 0.5, 0). Here k is in the reciprocal axes of the conventional cell.", "At its size, the gap in r²SCAN+rVV10 is typically 20 to 40% too narrow, by our tests, and can be under half the real one."], "on_the_method": {"known_error": "On compounds with a large volume per atom in our tests, it missed measured formation enthalpies by 0.06 eV per atom and volumes by 1.7% on average. Its competing phases and elements may have used any of our builds. Put on one zero, their energies agreed within 0.13 meV per atom in nine of ten, but about one magnetic run in fifty ended in another state."}}, "run_times": {"relaxation_and_ground_state": ["The learned potential PET-MAD, first guess at the structure, which DFT may not use (12 atoms): 16 s on 4 vCPUs (AMD EPYC).", "Our DFT code, r²SCAN+rVV10 single point, 3 runs (12 atoms): from 13 s (36 k-points) to 20 s (24 k-points, spin-polarised) on 4 vCPUs (Intel Xeon), summing to 52 s.", "Our DFT code, r²SCAN+rVV10 single point (12 atoms, 128 k-points): 9 s on 16 vCPUs (Intel Xeon).", "Our DFT code, r²SCAN+rVV10 relaxation, 5 runs (12 atoms): from 6 s (48 k-points, 2 steps) to 13 s (24 k-points, 9 steps) on 16 vCPUs (Intel Xeon), summing to 47 s.", "Our DFT code, r²SCAN+rVV10 single point with band energies, 2 runs (12 atoms, 72 k-points): 8 s (bands at 22 k-points) and 21 s (bands at 116 k-points) on 16 vCPUs (Intel Xeon).", "Our DFT code, r²SCAN+rVV10+SOC single point with band energies (12 atoms, 36 k-points, bands at 13 k-points): 6 s on 16 vCPUs (AMD EPYC).", "Together these used 29 vCPU-minutes."]}}